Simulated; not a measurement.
{"formula": "TlAlCl4", "space_group": "Pnma", "property": "dielectric response", "method": {"name": "r²SCAN perturbation theory for the field, and r²SCAN+rVV10 finite displacements for the vibrations, at 0 K", "program": "dft", "known_error": "In our tests against measurements, in r²SCAN, electronic permittivities of main-group and closed-shell compounds were typically 4% too high (65 crystals)."}, "notes": ["The indices and the reflectance, at normal incidence, hold well below the gap and above the vibrations, and the polarisability is by Clausius and Mossotti's relation. A single permittivity is a mean over directions, and the single index and the reflectance follow from the mean electronic permittivity. The principal indices are listed lowest first, and the birefringence is their spread.", "Tensors have x along a and y in the plane of a and b, and a Born tensor is that of the atom at its site's listed position, with a row for each direction of the field. An element's sites are numbered in the structure's order.", "The listed frequencies are harmonic, at Γ and transverse, with each degenerate set given once, and a negative one is imaginary. Stability away from Γ wasn't calculated.", "The values leave out spin–orbit coupling.", "The remaining notes are on the crystal's structure and ground state.", "Without spin–orbit coupling, the gap in r²SCAN+rVV10 of a halide of Tl or Pb is typically about 10% too narrow.", "With spin–orbit coupling a gap in r²SCAN+rVV10 is usually too narrow, so it needn't be nearer the real one than the gap without."], "values": {"static_permittivity": null, "electronic_permittivity": 2.99, "ionic_permittivity": null, "refractive_index": 1.73, "principal_refractive_indices": [1.707, 1.72, 1.759], "birefringence": 0.052, "reflectance_below_the_gap": 0.071, "electronic_polarisability_Å3_per_formula_unit": 16.1, "static_permittivity_tensor": null, "electronic_permittivity_tensor": [[3.09, 0, 0], [0, 2.96, 0], [0, 0, 2.91]], "born_charges_e": [{"site": "Tl", "mean": 1.77, "tensor": [[2.16, 0, 0.06], [0, 1.59, 0], [-0.04, 0, 1.56]]}, {"site": "Al", "mean": 2.55, "tensor": [[2.49, 0, 0.05], [0, 2.75, 0], [-0.05, 0, 2.41]]}, {"site": "Cl1", "mean": -1.05, "tensor": [[-1.13, 0, 0.37], [0, -0.79, 0], [0.32, 0, -1.21]]}, {"site": "Cl2", "mean": -1.03, "tensor": [[-1.36, 0, 0.54], [0, -0.68, 0], [0.55, 0, -1.05]]}, {"site": "Cl3", "mean": -1.12, "tensor": [[-1.08, -0.03, 0.04], [-0.01, -1.44, 0.36], [0.07, 0.34, -0.85]]}], "infrared_active_frequencies_cm-1": [-21, 16, 27, 39, 48, 56, 58, 66, 70, 78, 100, 123, 130, 132, 167, 175, 179, 185, 190, 352, 358, 478, 487, 496, 500, 521], "permittivity_that_each_adds": null, "other_optical_frequencies_cm-1": [-15, -13, -9, 18, 27, 32, 38, 41, 44, 48, 52, 57, 58, 59, 61, 61, 71, 75, 76, 79, 88, 89, 126, 126, 128, 132, 136, 162, 175, 176, 179, 182, 184, 196, 353, 358, 479, 484, 486, 489, 499, 507, 510], "highest_polar_longitudinal_frequency_cm-1": 530}, "structure": {"cell": {"a": 10.573, "b": 6.932, "c": 9.211}, "sites": [["Tl", "4c", 0.1912, 0.25, 0.2069], ["Al", "4c", 0.0665, 0.25, 0.6878], ["Cl", "4c", 0.2368, 0.25, 0.5617], ["Cl", "4c", 0.3998, 0.25, 0.9435], ["Cl", "8d", 0.0689, 0.0009, 0.826]], "relaxed_in": "r²SCAN+rVV10", "starting_structure": "a calculated one from the Materials Project"}, "ground_state": {"method": "r²SCAN+rVV10", "program": "dft", "energy_above_hull_meV_per_atom": 0, "magnetic_order": "none"}, "notes_on_the_results": {"notes": ["The static permittivity is too unsure to count as a result. A vibration at Γ is imaginary, at 21i cm⁻¹, so in r²SCAN+rVV10 the crystal would distort, unless zero-point motion or heat holds it. The ions' response holds only at a minimum. Moving the atoms along the vibration at 21i cm⁻¹ would lower the space group to Pna2_1. From the electrons and the real vibrations alone, the static permittivity would be 10.8 along a, 6.22 along b and 9.98 along c, with a mean of 8.99. That leaves out a polar vibration that came out imaginary or at zero, so a real crystal's value may be far higher for a field along that vibration's dipole.", "The lowest optical vibration's kinetic energy is 75% Cl and 22% Tl, and the highest one's 67% Al and 33% Cl.", "By site, the lowest vibration's kinetic energy is 30% Cl2, 23% Cl1, 22% Tl and 22% Cl3.", "The structure's symmetry forbids piezoelectricity."]}, "run_times": {"this_property": ["r²SCAN+rVV10 finite-difference Γ-point phonons with their ground state (24 atoms, 16 k-points): 99 s on 16 vCPUs (AMD EPYC).", "r²SCAN DFPT permittivity and Born charges with their ground state (24 atoms, 16 k-points, further k-points of its own for the field's response): 32 s on 16 vCPUs (AMD EPYC).", "Together these used 35 vCPU-minutes."]}}